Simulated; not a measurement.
{"formula": "NiSn(BO3)2", "space_group": "R-3", "property": "magnetic ordering temperature, exchange couplings and magnons", "method": {"name": "r²SCAN+U (U = 2.4 eV on Ni) fit to collinear orders' energies, with a classical Monte Carlo", "program": "The DFT code and UppASD 6.0.2", "known_error": "On oxides and fluorides with a U it was mostly too low, and came within a quarter of the measured ordering temperature for 7 of 9 in our first test but only 1 of 11 in a second, where it gave 0.1 to 2 times the measured one, and it was far too high for a ferromagnetic iodide."}, "notes": ["These values belong to the calculated collinear order, which may well not be the real one, and another order would have others.", "The couplings are from the energies of collinear orders, with the relaxed crystal held. 18 runs were made, in cells of up to 40 atoms. The k-meshes have 24 to 60 points.", "The model leaves out anisotropy, which can hold a collinear order against a small gain.", "The Curie–Weiss temperature is much rougher than an ordering temperature, and can have the wrong sign where couplings compete.", "A coupling's neighbours are the number of such pairs that an atom of its first site has, on average.", "With the same couplings, quantum spins S would have mean-field and Curie–Weiss temperatures (S + 1)/S times as large as these classical ones.", "With a U the couplings and magnons may still be too strong. Classical spins order too low, which can hide that in the temperature.", "The values leave out spin–orbit coupling.", "The remaining notes are on the crystal's structure and ground state.", "In our tests on oxides of divalent Mn or Ni, the gap in r²SCAN with a U was mostly too narrow, by up to 1.8 eV.", "r²SCAN+U can choose the wrong magnetic order, or give one to a crystal that really has none."], "caution": "Some of these results are doubtful; see the notes after them.", "structure": {"cell": {"a": 4.707, "c": 14.809}, "sites": [["Ni", "3a", 0, 0, 0], ["Sn", "3b", 0, 0, 0.5], ["B", "6c", 0, 0, 0.2495], ["O", "18f", -0.0016, 0.2915, 0.7509]], "relaxed_in": "r²SCAN+U (U = 2.4 eV on Ni)", "starting_structure": "a calculated one from the Open Quantum Materials Database"}, "values": {"curie_temperature_K": null, "mean_field_temperature_K": null, "curie_weiss_temperature_K": 1.9, "model_keeps_the_order": false, "magnon_bandwidth_meV": null, "mean_spins_with_what_they_induce_μB": {"Ni": 2.0}, "chief_couplings": [{"pair": "Ni–Ni", "distance_Å": 4.71, "neighbours": 6, "J_meV": 0.14}, {"pair": "Ni–Ni", "distance_Å": 5.64, "neighbours": 6, "J_meV": -0.03}, {"pair": "Ni–Ni", "distance_Å": 7.34, "neighbours": 6, "J_meV": 0.0}, {"pair": "Ni–Ni", "distance_Å": 8.15, "neighbours": 6, "J_meV": -0.02}, {"pair": "Ni–Ni", "distance_Å": 8.72, "neighbours": 6, "J_meV": 0.0}]}, "ground_state": {"method": "r²SCAN+U", "program": "dft", "energy_above_hull_meV_per_atom": 0, "magnetic_order": "ferromagnetic", "kind_of_order_is_decided_in_this_method": false}, "notes_on_the_results": {"notes": ["They are fitted to E = −Σ J e·e over pairs of unit vectors, so a positive J favours parallel spins. There are 6 couplings, out to 8.7 Å, which take in those of longer bonds. Of the couplings, 1 is too small to tell from none, and taken as none. The fit misses the energies by 0.00 meV per spin, where those energies span 0.61 meV per spin. One of the orders lies 0.19 meV per spin below the calculated order.", "All of one atom's couplings add up to: Ni +0.50 meV.", "Cooled in UppASD, the model ends in another collinear order, 0.19 meV per spin below this order. That gain is 43.2% of the cooled state's energy. In that state the Ni–Ni pairs at 5.64 Å that are parallel in this order have a mean cosine of −1.00, and the Ni–Ni pairs at 8.72 Å that are parallel in this order have a mean cosine of −1.00.", "In a classical Monte Carlo (UppASD) the cooled state orders at 2.4 K, against 3.4 K in mean field. Since that state isn't the collinear order that was calculated, neither of its temperatures is given as a value.", "The remaining notes are on the crystal's structure and ground state.", "The magnetic order is undecided, since the lowest states are too close to rank with confidence.", "The gap depends on the order: in r²SCAN+U and on the same k-points, another state, with opposed spins and no net moment, has a gap that is 0.15 eV wider."]}, "run_times": {"this_property": ["r²SCAN+U single point, 2 runs (20 atoms, 50 k-points, spin-polarised): 9 to 10 s each on 4 vCPUs (AMD EPYC).", "r²SCAN+U single point, 16 runs (spin-polarised): from 7 s (20 atoms, 54 k-points) to 17 s (40 atoms, 30 k-points) on 16 vCPUs (AMD EPYC), summing to 3.1 min.", "UppASD, classical Heisenberg Monte Carlo temperature scan with the model's ground state (1 spin and 15 couplings per cell, supercells of some thousands of spins): 33 s on 16 vCPUs (AMD EPYC).", "Together these used 60 vCPU-minutes."]}}